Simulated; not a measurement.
{"material": "amorphous SiO₂/largely crystalline HfO₂ with an oxide layer of 75% Ga and 25% Pr", "family": "dipole layers between amorphous silica and largely crystalline hafnia", "design": {"dopant": "Ga", "codopant": "Pr", "share": 25}, "added_cations_1e14_per_cm2": {"Ga": 5.44, "Pr": 1.81}, "method": "Learned potentials made this structure. NEP89 quenched the two films, and PET-MAD relaxed them, and then, with every mass set to 25 u, melted the middle of the stack at 5000 K, held it at 3200 K for 4.5 ps, cooled it to 1400 K in 9 ps and then to 100 K, and relaxed it. r²SCAN in our DFT code at 500 eV (PAW, Γ point, dipole correction) then relaxed it for up to 12 steps, towards 0.12 eV/Å. Atoms tagged 0 stayed where the potentials put them, and those tagged 2 moved as one body. The undoped stacks' and crystalline oxides' values were calculated beforehand in our DFT code, with the same PAW files. A threshold shift is the vacuum step of a blank, which is the same stack with a layer of HfO₂, less this stack's. The learned potential is poor for open 4f shells, so it melted La in place of Pr, and only the DFT relaxation tells the two apart. There Pr is trivalent, with its 4f electrons held in the core, so their levels are left out of the gap.", "check_against_measurements": "This method missed its check: for six elements, differences between mean shifts were 0.32 V off, where 0.25 was allowed and predicting no change gives 0.44. That supports a large change's direction, and not its size. The other quantities are unchecked. No measured shift was compared for Ga. No measured shift was compared for Pr.", "limits": "There is no silicon channel, gate metal or fixed charge, and the layer was put at the interface by hand. The potentials have no explicit long-range electrostatics. PET-MAD's energies favour large dipoles more than r²SCAN's do, so it probably exaggerates differences between layers. The slab's free faces can set its gap. The melt's height is fixed by an assumed volume for each oxide, which the added thickness mostly repeats.", "note": "This is one small glass. Its step scatters from glass to glass by 0.6 to 1.2 V, depending on the layer, so only the mean of many is a prediction. A state's shares are as our DFT code divides it among the atoms, and another division would give other shares.", "caution": "Some of these results are doubtful; see the notes after them.", "zero_of_the_shifts": "The blank only adds HfO₂ to HfO₂, which should shift nothing, yet its vacuum step lies 0.26 ± 0.05 V from that of the stack with no layer, for an unknown cause. So the zero of these shifts is unsure by about that much, and those from the blank were mostly more negative than the measured ones. This layer's mean shift is negative from the blank and positive from the stack with no layer, so the calculation doesn't show which way it moves a threshold.", "threshold_shift_of_all_cells_V": {"mean": -0.034, "standard_error": 0.068, "cells": 127, "mean_from_the_stack_with_no_layer": 0.227}, "r2SCAN": {"vacuum_step_hafnia_less_silica_eV": -1.512, "slab_gap_eV": 4.35, "highest_filled_state_shares": {"O": 0.95, "Si": 0.04, "Hf": 0.0, "Pr": 0.0, "Ga": 0.01}, "lowest_empty_state_shares": {"O": 0.53, "Si": 0.03, "Hf": 0.25, "Pr": 0.03, "Ga": 0.16}, "threshold_shift_V": -0.013, "largest_force_left_eV_per_angstrom": 0.081, "dopants": {"Ga": {"effective_coordination_number": 4.19, "oxygen_bond_angstrom": 1.885, "share_of_its_oxygens_on_Si": 0.5, "share_of_its_oxygens_on_Hf": 0.54}, "Pr": {"effective_coordination_number": 6.19, "oxygen_bond_angstrom": 2.51, "share_of_its_oxygens_on_Si": 0.38, "share_of_its_oxygens_on_Hf": 0.62}}, "Si_O_Si_bridges": 42, "oxygens_on_one_Si": 12, "O_O_bonds": 0}, "structure_from_the_learned_potentials": {"cell_angstrom": [10.5, 10.5, 29.0], "elements": "O Si Si O O O Si O O O O Si O Si Si O Si Si O O O Si Si O O O O O O O O O Si O O O Si Si O O O Si O O O O Si O Si O Si O O O O Si O O Si Si O O Si Si O O Si O Si O O O Hf O O Hf O O Hf O O O Hf Hf Hf O O Hf O O Hf O O Hf O O O Hf O O O O O O Hf Hf O O O O O O O O O O O Hf Hf O O O O O O Hf Hf O O Hf O O Hf Hf Hf O O O O Hf O Hf Hf Hf O Pr O O Ga O O Ga O O O Pr Ga O O Ga Ga O O Ga", "tags": "11011110011110101111101110110111100101000000001100000110011111001001000012212211222112212211122211111112211121121222122111212212221122222111122111111111111111111111", "positions_angstrom": [[1.333, 2.393, 9.752], [2.064, 8.285, 9.426], [0.545, 3.571, 8.959], [9.481, 10.366, 14.874], [10.483, 4.464, 10.163], [6.341, 2.853, 12.426], [5.015, 1.882, 12.195], [4.433, 6.752, 5.372], [5.133, 9.379, 5.868], [8.56, 9.196, 10.411], [4.851, 5.508, 9.59], [9.53, 5.449, 11.02], [7.303, 9.862, 12.766], [8.955, 9.348, 7.009], [6.656, 6.751, 13.17], [5.259, 4.156, 5.428], [0.372, 6.194, 13.701], [8.356, 8.933, 11.994], [1.412, 9.417, 14.189], [5.013, 1.45, 10.6], [8.521, 4.492, 11.934], [8.358, 6.497, 8.262], [2.403, 9.611, 11.272], [3.648, 2.648, 12.657], [1.823, 0.583, 11.651], [4.256, 7.725, 7.81], [8.86, 6.38, 9.832], [10.438, 6.214, 12.121], [6.817, 6.023, 8.186], [5.074, 0.567, 13.174], [7.858, 7.395, 12.249], [5.472, 7.856, 13.364], [5.821, 0.343, 9.644], [9.848, 2.943, 7.985], [9.446, 10.3, 8.223], [7.287, 6.182, 14.551], [4.066, 5.213, 5.806], [0.689, 1.666, 11.062], [5.896, 3.523, 7.838], [5.955, 1.586, 5.913], [10.474, 4.151, 5.695], [6.244, 3.152, 6.292], [1.408, 8.662, 8.046], [2.59, 8.597, 5.805], [10.284, 9.016, 6.083], [8.441, 7.936, 7.582], [6.92, 4.208, 11.734], [9.809, 1.01, 10.594], [6.064, 0.06, 6.526], [7.864, 3.404, 6.106], [1.165, 8.214, 6.513], [2.559, 4.74, 5.358], [1.379, 4.453, 7.862], [7.382, 0.873, 9.573], [9.842, 9.215, 12.582], [1.242, 4.994, 6.31], [0.971, 6.608, 6.341], [2.554, 6.739, 9.434], [10.315, 9.191, 14.106], [8.801, 0.114, 9.68], [5.693, 9.464, 10.466], [6.874, 4.045, 10.128], [9.262, 3.897, 6.77], [3.867, 6.323, 8.599], [3.106, 9.517, 9.796], [5.434, 0.229, 8.026], [4.122, 8.143, 6.211], [1.225, 8.542, 10.822], [6.134, 4.733, 8.9], [9.126, 5.378, 7.412], [7.634, 10.082, 6.369], [3.843, 5.244, 7.405], [4.023, 2.276, 18.067], [5.621, 7.716, 21.825], [5.619, 10.439, 21.631], [2.18, 10.305, 16.059], [9.12, 7.715, 21.823], [7.372, 5.229, 23.586], [0.54, 7.706, 18.218], [1.462, 1.522, 14.964], [9.123, 10.439, 21.632], [0.37, 2.789, 23.636], [9.12, 3.936, 23.213], [0.418, 2.348, 18.295], [7.523, 2.249, 17.788], [3.869, 5.23, 23.586], [9.118, 2.465, 21.823], [3.953, 7.556, 18.458], [3.869, 8.038, 23.638], [7.37, 2.788, 23.642], [9.1, 10.155, 19.647], [0.287, 1.113, 19.982], [9.533, 3.013, 17.034], [9.122, 9.186, 23.215], [0.371, 8.038, 23.638], [0.371, 10.48, 23.589], [0.147, 6.371, 19.83], [2.199, 4.873, 19.455], [7.802, 3.902, 19.15], [7.696, 8.625, 16.21], [9.138, 8.609, 18.34], [7.304, 9.015, 19.822], [5.583, 8.759, 17.934], [0.369, 5.23, 23.586], [2.121, 3.936, 23.213], [7.322, 7.587, 18.295], [7.478, 6.295, 19.92], [5.931, 0.865, 17.884], [7.37, 10.478, 23.588], [2.175, 6.328, 18.043], [0.567, 2.516, 12.451], [9.122, 5.189, 21.629], [3.815, 6.35, 20.028], [2.121, 10.438, 21.631], [5.621, 5.19, 21.63], [5.621, 2.465, 21.826], [7.46, 1.093, 19.938], [5.621, 3.936, 23.213], [7.37, 6.601, 22.113], [8.91, 6.415, 17.306], [9.089, 0.674, 17.857], [0.558, 9.048, 19.737], [2.121, 2.464, 21.824], [7.42, 1.843, 15.827], [3.87, 2.789, 23.639], [3.87, 1.349, 22.114], [5.857, 4.796, 19.397], [7.371, 8.038, 23.64], [2.119, 5.19, 21.63], [2.12, 9.186, 23.214], [3.999, 3.871, 19.593], [3.879, 1.118, 19.759], [0.369, 6.6, 22.112], [5.621, 9.186, 23.215], [0.369, 1.35, 22.113], [2.12, 7.716, 21.822], [3.87, 10.48, 23.59], [2.202, 3.322, 17.967], [0.287, 3.894, 19.569], [2.204, 10.178, 19.526], [3.83, 1.048, 16.397], [7.369, 1.35, 22.115], [3.87, 6.601, 22.112], [5.7, 10.192, 19.509], [3.663, 9.04, 15.365], [5.816, 10.435, 15.554], [5.621, 6.25, 18.054], [6.102, 5.461, 12.339], [5.508, 9.416, 12.287], [2.436, 8.848, 17.893], [3.939, 9.055, 19.87], [2.137, 2.021, 13.373], [3.421, 9.043, 12.381], [10.337, 4.892, 14.465], [0.407, 9.03, 16.585], [9.491, 2.704, 14.74], [9.21, 5.033, 19.717], [1.929, 6.623, 13.859], [1.707, 0.783, 17.866], [9.178, 9.745, 16.618], [8.509, 6.943, 15.606], [5.718, 3.375, 17.844], [9.998, 7.528, 14.49], [2.898, 8.156, 13.939]]}, "structure_after_r2SCAN": {"cell_angstrom": [10.5, 10.5, 29.0], "elements": "O Si Si O O O Si O O O O Si O Si Si O Si Si O O O Si Si O O O O O O O O O Si O O O Si Si O O O Si O O O O Si O Si O Si O O O O Si O O Si Si O O Si Si O O Si O Si O O O Hf O O Hf O O Hf O O O Hf Hf Hf O O Hf O O Hf O O Hf O O O Hf O O O O O O Hf Hf O O O O O O O O O O O Hf Hf O O O O O O Hf Hf O O Hf O O Hf Hf Hf O O O O Hf O Hf Hf Hf O Pr O O Ga O O Ga O O O Pr Ga O O Ga Ga O O Ga", "tags": "11011110011110101111101110110111100101000000001100000110011111001001000012212211222112212211122211111112211121121222122111212212221122222111122111111111111111111111", "positions_angstrom": [[1.404, 2.398, 9.668], [2.141, 8.332, 9.397], [0.545, 3.571, 8.959], [9.854, 10.581, 14.654], [10.531, 4.458, 10.173], [6.504, 2.903, 12.356], [5.161, 1.981, 12.103], [4.433, 6.752, 5.372], [5.133, 9.379, 5.868], [8.579, 9.29, 10.424], [4.848, 5.495, 9.591], [9.64, 5.522, 10.991], [7.426, 9.91, 12.842], [8.955, 9.348, 7.009], [6.79, 6.825, 13.147], [5.259, 4.156, 5.428], [0.658, 6.345, 13.55], [8.483, 9.02, 12.009], [1.748, 9.578, 13.924], [5.096, 1.525, 10.524], [8.646, 4.582, 11.942], [8.358, 6.497, 8.262], [2.58, 9.707, 11.176], [3.824, 2.813, 12.504], [1.99, 0.678, 11.551], [4.256, 7.725, 7.81], [8.918, 6.416, 9.815], [10.615, 6.319, 12.003], [6.817, 6.023, 8.186], [5.221, 0.686, 13.096], [7.993, 7.48, 12.235], [5.565, 7.896, 13.285], [5.898, 0.405, 9.599], [9.848, 2.943, 7.985], [9.446, 10.3, 8.223], [7.466, 6.338, 14.532], [4.066, 5.213, 5.806], [0.788, 1.689, 10.986], [5.896, 3.523, 7.838], [5.955, 1.586, 5.913], [10.474, 4.151, 5.695], [6.244, 3.152, 6.292], [1.408, 8.662, 8.046], [2.59, 8.597, 5.805], [10.284, 9.016, 6.083], [8.441, 7.936, 7.582], [7.055, 4.282, 11.709], [9.881, 1.061, 10.565], [6.064, 0.06, 6.526], [7.864, 3.404, 6.106], [1.165, 8.214, 6.513], [2.559, 4.74, 5.358], [1.379, 4.453, 7.862], [7.445, 0.967, 9.513], [9.999, 9.328, 12.47], [1.242, 4.994, 6.31], [0.971, 6.608, 6.341], [2.576, 6.77, 9.445], [10.65, 9.352, 13.927], [8.842, 0.181, 9.665], [5.832, 9.536, 10.433], [6.972, 4.121, 10.107], [9.262, 3.897, 6.77], [3.867, 6.323, 8.599], [3.206, 9.574, 9.671], [5.434, 0.229, 8.026], [4.122, 8.143, 6.211], [1.382, 8.639, 10.825], [6.134, 4.733, 8.9], [9.126, 5.378, 7.412], [7.634, 10.082, 6.369], [3.843, 5.244, 7.405], [4.533, 2.571, 17.755], [6.124, 8.039, 21.513], [6.123, 10.762, 21.319], [2.581, 10.529, 15.812], [9.623, 8.038, 21.511], [7.875, 5.552, 23.274], [1.061, 8.006, 17.976], [1.736, 1.71, 14.811], [9.626, 10.761, 21.32], [0.873, 3.111, 23.324], [9.623, 4.259, 22.901], [0.911, 2.66, 17.996], [7.987, 2.536, 17.56], [4.372, 5.553, 23.274], [9.622, 2.788, 21.511], [4.432, 7.864, 18.138], [4.373, 8.361, 23.326], [7.873, 3.11, 23.33], [9.592, 10.417, 19.351], [0.769, 1.438, 19.677], [9.935, 3.257, 16.823], [9.625, 9.508, 22.903], [0.874, 8.36, 23.326], [0.874, 10.803, 23.277], [0.665, 6.675, 19.548], [2.698, 5.166, 19.142], [8.265, 4.194, 18.907], [8.131, 8.807, 15.981], [9.636, 8.82, 18.092], [7.775, 9.328, 19.51], [6.038, 9.092, 17.605], [0.872, 5.553, 23.274], [2.624, 4.258, 22.901], [7.772, 7.877, 18.014], [7.958, 6.594, 19.642], [6.345, 1.188, 17.613], [7.873, 10.801, 23.276], [2.675, 6.612, 17.727], [0.702, 2.584, 12.347], [9.625, 5.512, 21.317], [4.312, 6.652, 19.711], [2.624, 10.761, 21.319], [6.124, 5.512, 21.318], [6.124, 2.787, 21.514], [7.947, 1.404, 19.619], [6.124, 4.259, 22.901], [7.873, 6.923, 21.801], [9.244, 6.572, 17.118], [9.505, 0.884, 17.563], [1.038, 9.368, 19.471], [2.624, 2.787, 21.512], [7.83, 2.064, 15.582], [4.374, 3.111, 23.327], [4.373, 1.672, 21.802], [6.335, 5.104, 19.104], [7.874, 8.36, 23.328], [2.623, 5.512, 21.318], [2.624, 9.508, 22.902], [4.491, 4.163, 19.287], [4.355, 1.426, 19.463], [0.873, 6.922, 21.8], [6.124, 9.509, 22.903], [0.872, 1.672, 21.801], [2.623, 8.039, 21.51], [4.373, 10.802, 23.278], [2.697, 3.606, 17.668], [0.771, 4.221, 19.242], [2.685, 10.495, 19.241], [4.247, 1.277, 16.124], [7.873, 1.673, 21.803], [4.373, 6.923, 21.8], [6.163, 10.492, 19.214], [4.013, 9.182, 15.194], [6.237, 10.635, 15.365], [6.098, 6.558, 17.768], [6.241, 5.52, 12.342], [5.64, 9.503, 12.24], [2.878, 9.142, 17.646], [4.425, 9.35, 19.571], [2.334, 2.16, 13.192], [3.665, 9.166, 12.223], [10.612, 5.081, 14.353], [0.845, 9.262, 16.312], [9.809, 2.831, 14.537], [9.687, 5.357, 19.388], [2.217, 6.764, 13.657], [2.136, 1.049, 17.58], [9.6, 9.942, 16.381], [8.857, 7.044, 15.41], [6.21, 3.689, 17.544], [10.33, 7.689, 14.336], [3.259, 8.247, 13.799]]}, "notes_on_the_results": {"known_limit": "Where our DFT code holds a lanthanide's 4f shell in the core, it uses pslibrary's PAW files with an added f projector. That projector was set by agreement with VASP, so a repeat in VASP isn't wholly independent. "}, "run_times": ["melt and quench of 2 cells with the learned potential PET-MAD, 64 runs (164 atoms): 2,189 to 5,315 s each on 4 vCPUs (AMD EPYC, Intel Xeon).", "r²SCAN relaxation in our DFT code, 127 runs (164 atoms): 112 to 1,288 s each on 16 vCPUs (AMD EPYC, Intel Xeon).", "HSE06 single point in our DFT code, 4 runs (164 atoms): 423 to 804 s each on 16 vCPUs (AMD EPYC, Intel Xeon).", "r²SCAN relaxation in our DFT code (164 atoms): 599 s on 16 vCPUs (AMD EPYC)."]}